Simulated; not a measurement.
{"series": "Adatoms on bare C54-TiSi₂(001)", "what_changes": "the adatom", "about": "These values are gathered from the members' own records, and the series may have further members that aren't given here. A pair of members is compared in the methods that have both. The methods disagree on it if two put it in opposite orders, each by more than any stated margin, and it's otherwise too close to tell if one is within that margin. Signs are counted likewise. A percentage is null where the mean size is within the margin. Agreement between methods doesn't show that they're right.", "quantities": [{"quantity": "barrier for hopping, in the easiest direction, in eV", "methods_and_checks": ["Plane-wave PAW in the DFT code. Sites and paths were searched on a learned potential that was corrected to each member's first method, and were converged in every semilocal one, while any hybrid's values are single points. A barrier for hopping is the highest saddle on the lowest route that was found from the adatom's lowest site to a copy of it, less that site's energy. On flat faces, mostly of metals, r²SCAN+rVV10's barriers have a median error of 26% against 87 measurements, which misses our mark of 20%. Only 9 of them weren't on metals."], "members": [{"member": "Si", "r²SCAN+rVV10": 1.089, "rev-vdW-DF2": 0.908, "RPBE": 0.968}, {"member": "Sb", "r²SCAN+rVV10": 1.038, "rev-vdW-DF2": 0.867, "RPBE": 0.853}, {"member": "Bi", "r²SCAN+rVV10": 0.917, "rev-vdW-DF2": 0.759, "RPBE": 0.74}], "agreement": {"margin": 0.02, "all methods": {"on_each_member's_sign": {"agree": 3, "disagree": 0}, "on_each_pair's_order": {"agree": 3, "disagree": 0}}, "rev-vdW-DF2 against r²SCAN+rVV10": {"on_each_member's_sign": {"agree": 3, "disagree": 0}, "on_each_pair's_order": {"agree": 3, "disagree": 0}, "mean_difference": -0.17, "mean_absolute_difference_as_percent_of_the_mean_size": 16.8, "mean_absolute_difference_in_changes_between_members_as_percent_of_their_mean_size": 13.4}, "RPBE against r²SCAN+rVV10": {"on_each_member's_sign": {"agree": 3, "disagree": 0}, "on_each_pair's_order": {"agree": 3, "disagree": 0}, "mean_difference": -0.161, "mean_absolute_difference_as_percent_of_the_mean_size": 15.9, "mean_absolute_difference_in_changes_between_members_as_percent_of_their_mean_size": 37.2}}}, {"quantity": "barrier for hopping, in any other direction, in eV", "methods_and_checks": ["Plane-wave PAW in the DFT code. Sites and paths were searched on a learned potential that was corrected to each member's first method, and were converged in every semilocal one, while any hybrid's values are single points. A barrier for hopping is the highest saddle on the lowest route that was found from the adatom's lowest site to a copy of it, less that site's energy. On flat faces, mostly of metals, r²SCAN+rVV10's barriers have a median error of 26% against 87 measurements, which misses our mark of 20%. Only 9 of them weren't on metals."], "members": [{"member": "Si", "r²SCAN+rVV10": 1.27, "rev-vdW-DF2": 0.909, "RPBE": 0.97}, {"member": "Sb", "r²SCAN+rVV10": 1.207, "rev-vdW-DF2": 0.948, "RPBE": 0.937}, {"member": "Bi", "r²SCAN+rVV10": 1.085, "rev-vdW-DF2": 0.885, "RPBE": 0.831}], "agreement": {"margin": 0.02, "all methods": {"on_each_member's_sign": {"agree": 3, "disagree": 0}, "on_each_pair's_order": {"agree": 2, "disagree": 1}}, "rev-vdW-DF2 against r²SCAN+rVV10": {"on_each_member's_sign": {"agree": 3, "disagree": 0}, "on_each_pair's_order": {"agree": 2, "disagree": 1}, "mean_difference": -0.273, "mean_absolute_difference_as_percent_of_the_mean_size": 23.0, "mean_absolute_difference_in_changes_between_members_as_percent_of_their_mean_size": 87.0}, "RPBE against r²SCAN+rVV10": {"on_each_member's_sign": {"agree": 3, "disagree": 0}, "on_each_pair's_order": {"agree": 3, "disagree": 0}, "mean_difference": -0.275, "mean_absolute_difference_as_percent_of_the_mean_size": 23.1, "mean_absolute_difference_in_changes_between_members_as_percent_of_their_mean_size": 24.9}}}, {"quantity": "adsorption energy, in eV", "methods_and_checks": ["Plane-wave PAW in the DFT code. Sites and paths were searched on a learned potential that was corrected to each member's first method, and were converged in every semilocal one, while any hybrid's values are single points. An adsorption energy is from the clean slab and the free atom, and is negative where the atom binds. Against 26 measured adsorption energies of metal atoms, nearly all on metals, r²SCAN+rVV10's median error is 26% (0.53 eV; always guessing the measured median gives 15%), and it binds too strongly in 21. That misses our mark of 10%."], "members": [{"member": "Si", "r²SCAN+rVV10": -5.288, "rev-vdW-DF2": -5.011, "RPBE": -4.62}, {"member": "Ti", "note": "Its own record lists a doubt, and the adatom is only metastable on the surface. A rearranged structure has an adsorption energy of -7.20 eV in r²SCAN+rVV10.", "r²SCAN+rVV10": -4.468, "rev-vdW-DF2": -4.508, "RPBE": -3.837}, {"member": "Fe", "note": "Its own record lists a doubt, and the adatom is only metastable on the surface. A rearranged structure has an adsorption energy of -6.00 eV in r²SCAN+rVV10.", "r²SCAN+rVV10": -4.955, "rev-vdW-DF2": -4.023, "RPBE": -4.336}, {"member": "Co", "note": "Its own record lists a doubt, and the adatom is only metastable on the surface. A rearranged structure has an adsorption energy of -6.57 eV in r²SCAN+rVV10.", "r²SCAN+rVV10": -4.18, "rev-vdW-DF2": -4.61, "RPBE": -3.8}, {"member": "Ni", "note": "Its own record lists a doubt, and the adatom is only metastable on the surface. A rearranged structure has an adsorption energy of -7.23 eV in r²SCAN+rVV10.", "r²SCAN+rVV10": -5.553, "rev-vdW-DF2": -5.319, "RPBE": -4.011}, {"member": "Cu", "note": "Its own record lists a doubt, and the adatom is only metastable on the surface. A rearranged structure has an adsorption energy of -5.06 eV in r²SCAN+rVV10.", "r²SCAN+rVV10": -4.383, "rev-vdW-DF2": -3.566}, {"member": "Zn", "note": "Its own record lists a doubt, and the adatom is only metastable on the surface.", "r²SCAN+rVV10": -1.842, "rev-vdW-DF2": -1.002, "RPBE": -0.598}, {"member": "Nb", "note": "Its own record lists a doubt, and the adatom is only metastable on the surface. A rearranged structure has an adsorption energy of -8.69 eV in r²SCAN+rVV10.", "r²SCAN+rVV10": -5.691, "rev-vdW-DF2": -6.047, "RPBE": -5.156}, {"member": "Mo", "note": "Its own record lists a doubt, and the adatom is only metastable on the surface. A rearranged structure has an adsorption energy of -6.96 eV in r²SCAN+rVV10.", "r²SCAN+rVV10": -4.098, "rev-vdW-DF2": -4.812, "RPBE": -3.805}, {"member": "Ru", "note": "Its own record lists a doubt, and the adatom is only metastable on the surface. A rearranged structure has an adsorption energy of -8.04 eV in r²SCAN+rVV10.", "r²SCAN+rVV10": -6.265, "rev-vdW-DF2": -6.751, "RPBE": -5.786}, {"member": "Rh", "note": "Its own record lists a doubt, and the adatom is only metastable on the surface. A rearranged structure has an adsorption energy of -7.74 eV in r²SCAN+rVV10.", "r²SCAN+rVV10": -6.342, "rev-vdW-DF2": -6.639, "RPBE": -5.737}, {"member": "Pd", "note": "Its own record lists a doubt, and the adatom is only metastable on the surface. A rearranged structure has an adsorption energy of -6.09 eV in r²SCAN+rVV10.", "r²SCAN+rVV10": -5.014, "rev-vdW-DF2": -4.644, "RPBE": -3.872}, {"member": "Ag", "note": "Its own record lists a doubt, and the adatom is only metastable on the surface. A rearranged structure has an adsorption energy of -3.11 eV in r²SCAN+rVV10.", "r²SCAN+rVV10": -2.661, "rev-vdW-DF2": -2.217, "RPBE": -1.51}, {"member": "Sb", "r²SCAN+rVV10": -4.183, "rev-vdW-DF2": -4.11, "RPBE": -3.417}, {"member": "Ta", "note": "Its own record lists a doubt, and the adatom is only metastable on the surface. A rearranged structure has an adsorption energy of -9.87 eV in r²SCAN+rVV10.", "r²SCAN+rVV10": -6.002, "rev-vdW-DF2": -6.04, "RPBE": -5.202}, {"member": "Ir", "note": "Its own record lists a doubt, and the adatom is only metastable on the surface. A rearranged structure has an adsorption energy of -9.50 eV in r²SCAN+rVV10.", "r²SCAN+rVV10": -7.614, "rev-vdW-DF2": -7.789, "RPBE": -6.795}, {"member": "Pt", "note": "Its own record lists a doubt, and the adatom is only metastable on the surface. A rearranged structure has an adsorption energy of -8.12 eV in r²SCAN+rVV10.", "r²SCAN+rVV10": -6.866, "rev-vdW-DF2": -6.673, "RPBE": -5.795}, {"member": "Bi", "r²SCAN+rVV10": -3.667, "rev-vdW-DF2": -3.738, "RPBE": -3.003}], "agreement": {"margin": 0.02, "all methods": {"on_each_member's_sign": {"agree": 18, "disagree": 0}, "on_each_pair's_order": {"agree": 133, "disagree": 18, "too_close_to_tell": 2}}, "rev-vdW-DF2 against r²SCAN+rVV10": {"on_each_member's_sign": {"agree": 18, "disagree": 0}, "on_each_pair's_order": {"agree": 136, "disagree": 15, "too_close_to_tell": 2}, "mean_difference": 0.0874, "mean_absolute_difference_as_percent_of_the_mean_size": 7.6, "mean_absolute_difference_in_changes_between_members_as_percent_of_their_mean_size": 33.1}, "RPBE against r²SCAN+rVV10": {"on_each_member's_sign": {"agree": 17, "disagree": 0}, "on_each_pair's_order": {"agree": 128, "disagree": 5, "too_close_to_tell": 3}, "mean_difference": 0.789, "mean_absolute_difference_as_percent_of_the_mean_size": 15.8, "mean_absolute_difference_in_changes_between_members_as_percent_of_their_mean_size": 22.3}}}]}